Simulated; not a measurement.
{"material": "amorphous Si₆₆B₃₄ oxynitride with 13% N", "nominal_atomic_percent": {"B": 12.51, "N": 8.22, "O": 54.99, "Si": 24.28}, "how_its_cells_were_made": "The learned potential PET-MAD-S 1.6 cooled 6 melts of about 100 atoms (starting temperature 4100 to 4500 K) at 110 to 120 K/ps, with its pressure corrected to DFT's, to 45% of their starting temperature, and then to 300 K in a few ps. VASP, in r²SCAN+rVV10 without spin, then relaxed each glass's atoms and volume at 0 K. Springs kept the hot anions from pairing. So fast a quench leaves more disorder than a real glass has, and the composition may really crystallise or unmix.", "caution": "Some of these results are doubtful; see the notes after them.", "cell": "Number 3 of 6. One cell's values scatter about the glass's.", "atoms_in_the_cell": {"B": 12, "N": 8, "O": 54, "Si": 24}, "structure": {"method": "A learned potential's quench, last relaxed in r²SCAN+rVV10 by our DFT code.", "cubic_cell_side_angstrom": 10.983, "positions_angstrom": {"B": [[10.56, 8.3, 9.09], [0.5, 6.52, 2.25], [0.98, 7.28, 0.06], [6.13, 3.71, 4.94], [4.98, 4.1, 1.21], [7.13, 4.56, 10.94], [1.63, 6.03, 6.93], [3.86, 10.71, 3.16], [8.86, 6.41, 5.42], [8.57, 4.0, 8.91], [2.53, 1.67, 4.18], [1.71, 6.65, 4.49]], "N": [[0.4, 7.68, 1.33], [8.14, 0.99, 6.83], [6.46, 4.0, 1.15], [1.74, 5.6, 5.51], [3.18, 1.01, 3.02], [6.9, 5.99, 10.7], [8.07, 7.04, 6.33], [9.67, 5.87, 4.6]], "O": [[5.74, 2.36, 7.9], [3.85, 7.63, 1.27], [9.51, 7.51, 8.66], [2.58, 3.05, 4.31], [8.74, 7.81, 0.78], [3.65, 8.9, 6.62], [10.19, 9.93, 0.29], [0.53, 7.74, 9.86], [6.61, 2.43, 4.9], [5.54, 4.24, 6.05], [8.47, 5.18, 8.23], [1.62, 2.73, 9.18], [3.94, 10.09, 4.37], [1.12, 3.23, 6.5], [4.48, 10.07, 2.13], [10.85, 1.09, 7.04], [3.91, 0.65, 8.77], [1.88, 7.98, 4.8], [4.31, 9.64, 10.58], [1.87, 0.95, 5.13], [2.06, 0.18, 10.32], [6.22, 4.52, 3.86], [8.02, 9.38, 7.38], [6.28, 8.41, 0.98], [8.65, 3.98, 2.89], [1.49, 6.33, 3.18], [1.6, 7.36, 7.26], [10.59, 10.77, 4.74], [2.0, 6.34, 0.02], [7.92, 3.78, 10.11], [4.4, 6.9, 9.79], [1.55, 5.19, 8.02], [10.65, 9.64, 8.8], [4.96, 0.28, 6.39], [3.5, 3.55, 7.55], [4.26, 3.21, 1.95], [9.34, 3.01, 8.33], [5.55, 4.88, 8.61], [10.8, 1.21, 10.21], [8.68, 0.14, 9.36], [9.21, 2.7, 5.55], [10.54, 5.55, 2.11], [6.75, 7.27, 8.47], [6.04, 8.95, 5.64], [7.33, 6.26, 2.33], [6.31, 10.88, 8.59], [0.19, 3.77, 4.0], [9.66, 9.51, 2.66], [1.9, 2.29, 0.82], [8.49, 9.1, 4.8], [4.21, 1.17, 0.39], [4.26, 5.05, 0.55], [8.26, 0.58, 4.01], [1.24, 9.89, 6.58]], "Si": [[5.22, 0.84, 7.88], [7.57, 8.66, 6.02], [9.99, 4.74, 3.43], [4.67, 9.8, 5.76], [0.64, 0.23, 5.88], [1.92, 3.61, 7.87], [9.51, 2.04, 7.04], [3.59, 6.46, 0.17], [10.15, 10.74, 9.9], [7.97, 1.63, 5.22], [7.19, 4.64, 2.58], [5.08, 3.78, 7.53], [1.35, 1.66, 10.39], [9.26, 10.26, 4.01], [3.68, 0.11, 10.27], [9.99, 8.71, 1.3], [5.84, 6.28, 9.38], [7.82, 10.84, 8.04], [4.75, 8.95, 1.01], [2.09, 8.56, 6.31], [7.29, 7.14, 0.96], [8.25, 6.77, 8.03], [1.41, 3.94, 5.05], [3.35, 1.94, 1.55]]}}, "density": {"method": "The volume that VASP's r²SCAN+rVV10 gave after the learned potential's quench.", "known_error": "It was 4% from the measured density (root mean square) in 45 oxide glasses and dense films.", "g_per_cm3": 2.23}, "thermal_conductivity": {"method": "Calculated by the harmonic theory of Allen and Feldman, in r²SCAN+rVV10 without spin, by our plane-wave PAW DFT code. That relaxed the cell's atoms again at its volume, to 0.003 eV/Å, and found its force constants by perturbation theory, at 500 eV and Γ. They were interpolated to 4×4×4 wavevectors, with the long-ranged forces of the Born charges. A mode's diffusivity sums its couplings to the others by the heat flux, and we gave that sum's delta function a Gaussian's standard deviation of 1.7 meV, which is four spacings of the lower half of the modes. The modes have Bose–Einstein statistics, and the structure is frozen at every temperature. Anharmonicity, the long free paths of sound waves, any electrons' heat and a film's interfaces are left out.", "known_error": "It usually reads low, and it failed its check on films. For about 55 bulk oxide glasses at room temperature, it gave a median 0.8 of the measured value, and 0.65 to 1.1 for eight in ten. About a quarter of those were measured as diffusivities, which we multiplied by our own heat capacities. For 19 oxide and nitride films the median was 0.8 too, but that range was 0.5 to 1.6, and it predicted the changes between one laboratory's films no better than assuming none. In–Zn and In–Ga–Zn oxides read 0.45 to 0.75, and no oxide of Hf or Zr could be checked. Other temperatures are nearly unchecked, and the cold values can be much lower still, as Si₃N₄'s was at 100 K.", "cautions": ["Some of these results are doubtful; see the notes after them."], "at_300_k_w_per_m_k": 0.897, "along_x_y_and_z_at_300_k_w_per_m_k": [0.896, 0.886, 0.909], "by_temperature_w_per_m_k": {"100 K": 0.443, "150 K": 0.613, "200 K": 0.736, "250 K": 0.827, "300 K": 0.897, "400 K": 0.996, "500 K": 1.06, "600 K": 1.11}, "notes_on_the_results": {"cautions": ["In this cell, some interpolated modes away from Γ are imaginary, and are left out.", "In this cell, halving or doubling the Gaussian changes the value at 100 K by 19%."]}}, "dielectric_response": {"method": "Perturbation theory in r²SCAN+rVV10 by our DFT code, on a shifted 2×2×2 mesh, with the ions' part from the harmonic modes at Γ. One soft mode can dominate that part in a cell.", "known_error": "These weren't themselves checked against measurements. In 356 oxide cells both constants were a median 2% above those of a method in VASP, whose static constant erred by about 25% against measured oxides. That one was 1.6 to 1.8 times too high for five of nine films with much La or Zr, and only 0.4 to 0.6 of the four highest measured constants, those of Nb₂O₅, SrTa₂O₆, LaLuO₃ and a bismuth borate.", "electronic_dielectric_constant": 2.33, "static_dielectric_constant": 4.07, "mean_born_charges_e": {"B": 2.17, "N": -1.86, "O": -1.65, "Si": 3.25}}, "notes_on_the_results": {"caution": ["In this cell, as last relaxed in r²SCAN+rVV10 by our DFT code, boron has only two neighbours within 2 Å at 1 of 12 sites. The learned potential's fast quench often leaves such atoms, which a real glass needn't have. In r²SCAN+rVV10, cells with them typically have a harmonic mode at 1,800 to 2,100 cm⁻¹, which cells without them lack."]}, "run_times": ["r²SCAN+rVV10 relaxation, perturbation theory with a field and Allen–Feldman sums in our DFT code (98 atoms): 336 s on 16 vCPUs (AMD EPYC)."]}